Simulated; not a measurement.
{"step": "Ti(N(CH3)2)2(Cp)* → Ti(N(CH3)2)2* + (Cp)*", "abbreviations": {"Cp": "cyclopentadienyl, C5H5"}, "face": "Al₃Ti(110)", "about": "Part of a network of reactions for the thermal atomic layer deposition of Al3Ti on itself. The slab was cut from the crystal at rev-vdW-DF2's lattice (a = 3.833, c = 8.610 Å), and is 8.1 Å thick, with its lowest 57% of atoms held and Al outermost. In rev-vdW-DF2 it had the lowest surface energy of 23 endings of 9 low-index faces that aren't polar, each in its smallest cell, at chemical potentials midway between those of the film's equilibria with its two neighbouring solids. In rev-vdW-DF2's tests of this slab with Cl, CO and an adatom, a finer k-mesh than the energies' moved an energy of adsorption by up to 0.03 eV (1.9%), a wider cell (where the site was the same) by 0.007 eV (0.5%), and more held layers by 0.07 eV (4.5%), where the percentages are of those energies' mean size.", "method": "Plane-wave PAW DFT in our DFT code. rev-vdW-DF2 made the structures and vibrations, from starts that learned potentials proposed, and r²SCAN+rVV10, optB88-vdW and RPBE are single points on those structures. optB88-vdW is close kin to rev-vdW-DF2, so their agreement shows little, and RPBE has no dispersion, so it binds large fragments too weakly. A star marks what is adsorbed. Each fragment is alone in its cell on a clean face, where a film that grows is crowded and rough. Energies are electronic, with no zero-point energy unless they say so. The slab is Al88Ti24, with its lowest 64 atoms held, in a cell of 1.87 nm² by 27.5 Å, with a dipole correction. Its k-mesh is 2×2 shifted for structures and 2×2 shifted for energies, which are extrapolated from a Gaussian smearing of 0.2 eV. Each energy had a search for lower electronic states. rev-vdW-DF2's also tested for a magnet, and the other methods have spin only where it found one. Wavenumbers are with the slab held still, so by the reduced mass the stretch of a bond to one of its atoms is too low, by up to about half where that atom is much the lighter. Reactants and products are each at their lowest found, and apart, from runs that aren't among those timed here. Atoms count as bonded within 1.22 times the sum of their covalent radii plus 0.1 Å, and hollows of different stacking aren't told apart.", "search": "The learned potential PET-MAD began 32 scans, and refined the lowest, which it also tried at 24 other places. Another learned potential climbed from 32 copies of the lowest tops. DFT tried 2 of the lowest paths, and a lower one may exist. Moves between sites and conformers are taken to be faster than the step. One calculator jumped between all these structures, which is the likely cause of any warning on its trajectory's energy.", "known_errors": ["Against 15 barriers of small molecules on Ru, Rh, Ir and NiAl, derived from measurements (three are those of functionals that match molecular beams, one of them RPBE), the mean absolute error was 0.41 eV (46% of the mean size) in rev-vdW-DF2, 0.50 (55%) in r²SCAN+rVV10, 0.35 (39%) in optB88-vdW and 0.16 (18%) in RPBE. On average rev-vdW-DF2 put the 7 from the gas 0.56 eV (77%) too low, the 5 splittings on the surface 0.29 eV (31%) too low and the 3 recombinations 0.28 eV (22%) too high. In rev-vdW-DF2, 29 differences between them of over 0.2 eV (0.87 on average) were 58% off, and 86% had the right sign. So rev-vdW-DF2 missed our pass mark (0.2 eV and 25%, with differences under 50% off and 85% right in sign). RPBE met it. Trends between faces are barely tested. No measured case had a halogen, a precursor or a large ligand, or was on Mo or a silicide.", "In all 26 whole reactions that were checked against tabulated enthalpies (of metal halides, carbonyls and RuO₄), all four methods put the way from the gaseous precursor to the film too far uphill, by a mean 1.6 to 1.9 eV a molecule (47% to 57% of the mean size). Their spread doesn't show this error, and how it's shared among the steps is unknown.", "A random 162 steps were searched again on PET-MAD alone, about three times as hard and from another seed. In rev-vdW-DF2 its top was over 0.1 eV lower (about 14% of a typical barrier) in 24, and that much higher in 11. Only 10 of the lower ones were converged saddles that lead to the products, and those were at most 0.5 eV lower.", "As a test of the program alone, VASP made r²SCAN+rVV10 single points on the same structures for 1099 steps of smaller fragments without spin. Its barriers differed from our DFT code's by a mean 0.004 eV (0.6% of their mean size), and by at most 0.03."], "outcome": "The top is a saddle that was converged on DFT's forces, with a negative curvature along its mode. DFT relaxations from its two sides gave the structures before and after it. Those could stop at 0.05 eV/Å, so either may be a shelf and no true minimum. It's the highest point of a path of several stages, not all of which DFT followed. The Ti–C distance is already 2.79 Å in the minimum before this saddle, which is past what counts as a bond. DFT also followed that first stretch, and its top lies 0.22 eV lower in rev-vdW-DF2.", "reaction_energy_eV": {"rev-vdW-DF2": 0.51, "r²SCAN+rVV10": 0.52, "optB88-vdW": 0.51, "RPBE": 0.12, "range": "0.40 eV, 96% of their mean size (0.01 eV without RPBE)", "signs": "agree"}, "in_rev-vdW-DF2": {"apart": {"Ti(N(CH3)2)2(Cp)*": "Ti to 4 Al and 1 Ti; N to 1 Al (×2)", "Ti(N(CH3)2)2*": "Ti to 4 Al and 1 Ti; N to 1 Al (×2)", "(Cp)*": "C to 1 Al (×2)"}, "along_the_path": {"before": {"eV_against_the_top_on_the_structures_mesh": -0.26, "parting_Ti1–C20_Å": 2.79, "bonded": "Ti to 4 Al and 1 Ti; N to 1 Al (×2); C to 1 Al"}, "top": {"eV_against_the_top_on_the_structures_mesh": 0.0, "parting_Ti1–C20_Å": 3.91, "bonded": "Ti to 3 Al and 1 Ti; N to 1 Al (×2); C to 1 Al (×2)"}, "after": {"eV_against_the_top_on_the_structures_mesh": -0.58, "parting_Ti1–C20_Å": 5.95, "bonded": "Ti to 4 Al and 1 Ti; N to 1 Al (×2); C to 1 Al (×2)"}}, "at_the_top": {"bonds_to_the_slab_Å": {"Ti1–Al(s)": [2.66, 2.72, 3.08], "Ti1–Ti(s)": [2.7], "N6–Al(s)": [2.07], "N15–Al(s)": [2.1], "C20–Al(s)": [2.4], "C24–Al(s)": [2.48]}, "own_bonds_Å": {"Ti1–N6": 2.07, "C2–N6": 1.47, "N6–C7": 1.47, "Ti1–C11": 2.5, "Ti1–H14": 2.14, "Ti1–N15": 2.01, "C11–N15": 1.46, "N15–C16": 1.47, "C20–C22": 1.43, "C22–C24": 1.41, "C24–C26": 1.45, "C20–C28": 1.45, "C26–C28": 1.38}, "bader_charge_e": -1.22, "bader_charges_e": {"Ti1": 0.99, "C2": 0.28, "N6": -1.33, "C7": 0.31, "C11": 0.26, "N15": -1.32, "C16": 0.33, "C20": -0.33, "C22": -0.07, "C24": -0.28, "C26": -0.06, "C28": -0.07}, "work_function_eV": {"clean": 4.31, "with_it": 3.66}, "d_band_centre_of_the_bonded_atoms_when_clean_eV": 1.23, "moment_of_the_cell_μB": 0.69, "largest_move_of_a_slab_atom_Å": 0.35, "wavenumbers_cm-1": "26 70 75 89 93 100 121 136 139 151 161 164 180 181 201 210 215 237 245 258 276 297 333 336 359 483 493 573 579 664 691 728 806 812 840 855 884 890 970 989 1021 1034 1044 1047 1062 1064 1093 1097 1100 1113 1124 1201 1205 1229 1319 1341 1346 1381 1389 1394 1406 1408 1416 1418 1428 1437 1446 1452 1456 1498 2578 2855 2866 2889 2893 2909 2935 2942 2948 2951 3003 3028 3031 3066 3098 3111 3117"}}, "notes": ["Whatever has over nine atoms other than H is in a wider cell than the rest. Each energy is taken against its own cell's clean slab."], "doubts": ["Some of these results are doubtful; see the notes after them."], "notes_on_the_results": {"doubts": ["Ti(N(CH3)2)2(Cp)* has a moment in r²SCAN+rVV10 that differs from rev-vdW-DF2's by over 2 μB, so that energy may include the slab's own magnetism.", "Ti(N(CH3)2)2* has a moment in r²SCAN+rVV10 that differs from rev-vdW-DF2's by over 2 μB, so that energy may include the slab's own magnetism.", "On a rigid slab the saddle has no imaginary mode, so its lowest one is left out of the rates.", "The top has a moment in r²SCAN+rVV10 that differs from rev-vdW-DF2's by over 2 μB, so that energy may include the slab's own magnetism."]}, "run_times": ["a search for a fragment's poses with the learned potential PET-MAD (141 atoms): 1,133 s on 16 vCPUs (AMD EPYC).", "a search for a step's saddles with the learned potential PET-MAD (141 atoms): 3,910 s on 16 vCPUs (Intel Xeon).", "rev-vdW-DF2 search for a saddle and its ends in our DFT code, with the learned potential PET-MAD choosing the steps, 2 runs (141 atoms): 16,898 to 18,646 s each on 16 vCPUs (Intel Xeon).", "rev-vdW-DF2 relaxation of a slab in our DFT code (112 atoms): 39 s on 16 vCPUs (AMD EPYC).", "rev-vdW-DF2 single point on a slab in our DFT code, with a search for lower electronic states, 3 runs (112 to 141 atoms): 21 to 210 s each on 16 vCPUs (AMD EPYC).", "r²SCAN+rVV10 single point on a slab in our DFT code, with a search for lower electronic states, 2 runs (112 to 141 atoms): 121 to 1,426 s each on 16 vCPUs (AMD EPYC).", "optB88-vdW single point on a slab in our DFT code, with a search for lower electronic states, 2 runs (112 to 141 atoms): 41 to 281 s each on 16 vCPUs (AMD EPYC, Intel Xeon).", "RPBE single point on a slab in our DFT code, with a search for lower electronic states, 2 runs (112 to 141 atoms): 27 to 278 s each on 16 vCPUs (AMD EPYC, Intel Xeon).", "searches for saddles and their ends with a learned potential, and not DFT (141 atoms): 33 s on one shared H100.", "rev-vdW-DF2 force constants of an adsorbate by finite differences in our DFT code, 5 runs (141 atoms): 1,187 to 3,039 s each on 16 vCPUs (AMD EPYC, Intel Xeon)."]}